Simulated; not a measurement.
{"formula": "LaYFe10", "space_group": "Pmmm", "property": "Bader charges", "method": {"name": "r²SCAN, with Bader's analysis of the density", "program": "our DFT code", "known_error": "In our tests on over 100 crystals, our DFT code's and VASP's mean charges of an element differed by 0.01 e in the median, and by about 0.3 e at most, in perchlorates, where our DFT code's match a calculation with all the electrons."}, "notes": ["Sites are numbered by element in the order of the structure's list, and are given only where an element's atoms differ by 0.05 e or more.", "A Bader charge is not an oxidation state: in a salt it's usually smaller, and in an alloy it also counts how the atoms share the space.", "Our own script averages the atoms' charges, and gives any maximum of the density on a bond between two like atoms of a non-metal or metalloid to those atoms.", "Electrons between the atoms, as in an electride, count as an atom's unless the density has a maximum there.", "The remaining notes are on the crystal's structure and ground state.", "r²SCAN puts the magnetic metals Cr, Fe and Co too low in energy beside many of their compounds, so one that has been made can seem unstable, most of all where that element is among its competing phases.", "r²SCAN can give a metal moments that are too large, or that the real one lacks, and can choose the wrong order."], "values": {"mean_charges_e": {"La": 1.35, "Y": 1.67, "Fe": -0.3}, "charges_of_unlike_sites_e": {"Fe1": -0.3, "Fe2": -0.25, "Fe3": -0.34, "Fe4": -0.35, "Fe5": -0.27}, "mean_basin_volumes_Å3": {"La": 20.8, "Y": 15.0, "Fe": 15.0}}, "structure": {"cell": {"a": 3.928, "b": 5.221, "c": 9.043}, "sites": [["La", "1a", 0, 0, 0], ["Y", "1g", 0, 0.5, 0.5], ["Fe", "1d", 0.5, 0, 0.5], ["Fe", "1f", 0.5, 0.5, 0], ["Fe", "2q", 0, 0, 0.3372], ["Fe", "2r", 0, 0.5, 0.171], ["Fe", "4v", 0.5, 0.2547, 0.2584]], "relaxed_in": "r²SCAN", "starting_structure": "a guess, made by putting other elements into a known structure and scaling its cell"}, "ground_state": {"method": "r²SCAN", "program": "our DFT code", "energy_above_hull_meV_per_atom": 74, "magnetic_order": "ferromagnetic"}, "run_times": {"this_property": ["Our DFT code, r²SCAN single point with Bader charges (12 atoms, 504 k-points, spin-polarised): 48 s on 16 vCPUs (AMD EPYC)."]}}